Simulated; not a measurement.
{"formula": "Ta3Nb2V", "space_group": "C2/m", "property": "plasma frequency and Fermi velocity", "method": {"name": "r²SCAN", "program": "The DFT code and BoltzTraP2 26.3.1", "known_error": "In our tests on 28 metals, its plasma frequencies missed the measured ones by 13% in the median and were mostly too high, most of all in the magnets Fe and FeSn, at 1.7 and 2.6 times the measured."}, "notes": ["BoltzTraP2 interpolated the bands from 12026 irreducible k-points. The sums over the Fermi surface are at 300 K, without spin–orbit coupling. The plasma frequency is Drude's, unscreened. All electrons are taken to have one mean free path λ, which isn't calculated. Correlations that make electrons heavier are left out.", "These are the figures of the magnetic order that is given, and can change much with that order.", "The remaining notes are on the crystal's structure and ground state.", "r²SCAN can give a metal moments that are too large, or that the real one lacks, and can choose the wrong order."], "caution": "Some of these results are doubtful; see the notes after them.", "values": {"plasma_frequency_eV": 4.35, "rms_fermi_velocity_1e5_m_per_s": 3.37, "resistivity_times_mean_free_path_1e-16_ohm_m2": 9.58, "lowest_plasma_frequency_eV": 3.3, "highest_plasma_frequency_eV": 5.8, "resistivity_times_mean_free_path_along_best_axis_1e-16_ohm_m2": 5.4, "resistivity_times_mean_free_path_along_worst_axis_1e-16_ohm_m2": 15.9}, "structure": {"cell": {"a": 16.547, "b": 3.277, "c": 9.252, "beta": 123.35}, "sites": [["Ta", "4i", 0.0842, 0, 0.2085], ["Ta", "4i", 0.2539, 0, 0.1285], ["Ta", "4i", 0.4168, 0, 0.0468], ["Nb", "4i", 0.2483, 0, 0.6235], ["Nb", "4i", 0.4202, 0, 0.5392], ["V", "4i", 0.0824, 0, 0.7101]], "relaxed_in": "r²SCAN", "starting_structure": "a calculated one from the Alexandria database"}, "ground_state": {"method": "r²SCAN", "program": "dft", "energy_above_hull_meV_per_atom": 50, "magnetic_order": "antiferromagnetic"}, "notes_on_the_results": {"notes": ["The plasma frequency is 5.80 eV along b, 3.50 at 10° from the normal to the bc plane and 3.30 at 10° from c, with a root mean square of 4.35. On their own k-mesh, these sums have 1.11 states per eV and atom at the Fermi level.", "The resistivity times λ is 5.40 × 10⁻¹⁶ Ω m² along b, 15.4 at 22° from the normal to the ab plane and 15.9 at 3° from [10−1], with a harmonic mean of 9.58.", "These figures aren't quite converged: between the two densest k-meshes that were used, the lowest, the middle and the highest plasma frequency differ by 0.17, 0.14 and 0.01 eV, and their root mean square by 2%."]}, "run_times": {"this_property": ["r²SCAN single point with band energies, 79 runs (24 atoms, 216 k-points, spin-polarised): from 1.7 min (bands at 306 k-points) to 3.7 min (bands at 307 k-points) on 16 vCPUs, summing to 3.4 h.", "BoltzTraP2, band interpolation and Boltzmann transport, 4 runs (24 atoms): from 5 s (46 bands, 88 irreducible k-points) to 27 s (48 bands, 1,964 irreducible k-points) on 4 vCPUs (AMD EPYC), summing to 51 s.", "BoltzTraP2, band interpolation and Boltzmann transport, 2 runs (24 atoms, 48 bands): 82 s (5,511 irreducible k-points) and 7.2 min (12,026 irreducible k-points) on 32 vCPUs.", "Together these used 60 vCPU-hours."]}}